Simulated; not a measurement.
{"formula": "CsLaCoCl6", "space_group": "C2", "property": "effective masses", "method": {"name": "r²SCAN+U+rVV10 without spin–orbit coupling or phonons, as the bare bands' conductivity masses, averaged over each edge's carriers at 300 K", "program": "The DFT code and BoltzTraP2 26.3.1"}, "notes": ["A carrier's mass is the harmonic mean over directions.", "The distance to the next band is the least at one k-point, among the states within 0.1 eV of the edge.", "A density-of-states mass is that of one band with both spins which would hold as many carriers.", "The moments are held in their order, which a real crystal may have lost at 300 K. Another order, even of nearly the same energy, can halve or double a heavy mass.", "Values are capped at 50 mₑ. A heavier mass is only rough, and the interpolation's noise can make it far too light.", "These masses can depend strongly on the U, and with the same U two codes differed by a quarter in one of our tests. Real carriers in such a crystal may hop as small polarons, which are left out.", "Coordinates of k are in the reciprocal axes of the conventional cell.", "The remaining notes are on the crystal's structure and ground state.", "The crystal's structure is within 0.1 Å of space group P312.", "In our tests on five chlorides and bromides, the gap in r²SCAN with a U was up to 1.5 eV too narrow.", "r²SCAN+U+rVV10 can choose the wrong magnetic order, or give one to a crystal that really has none.", "With a U, an order of the d orbitals can distort a crystal far more than it really does."], "caution": "Some of these results are doubtful; see the notes after them.", "structure": {"cell": {"a": 6.806, "b": 11.909, "c": 7.592, "beta": 90.13}, "sites": [["Cs", "2a", 0, 0, 0], ["La", "2b", 0, 0.6658, 0.5], ["Co", "2b", 0, 0.334, 0.5], ["Cl", "4c", 0.126, 0.4827, 0.3021], ["Cl", "4c", 0.1548, 0.1929, 0.3059], ["Cl", "4c", 0.2077, 0.8257, 0.3071]], "relaxed_in": "r²SCAN+U+rVV10 (U = 2.3 eV on Co)", "starting_structure": "a calculated one from the Alexandria database"}, "values": {"electron_mass_mₑ": "over 50", "electron_masses_by_direction_mₑ": {"along b": "over 50", "at 19° from a": "over 50", "at 19° from the normal to the ab plane": "over 50"}, "electron_density_of_states_mass_mₑ": 15, "effective_density_of_conduction_states_at_300_K_per_cm3": 1.5e+21, "conduction_bottom_at": "zone-boundary point k = (0, 1, 0)", "distance_to_the_next_conduction_band_of_its_spin_eV": 0.59, "distance_to_the_conduction_bottom_of_the_other_spin_eV": 1.26, "hole_mass_mₑ": 12, "hole_masses_by_direction_mₑ": {"at 11° from the normal to the ab plane": 8.9, "along b": 13, "at 11° from a": 18}, "hole_density_of_states_mass_mₑ": 8.8, "effective_density_of_valence_states_at_300_K_per_cm3": 6.5e+20, "valence_top_at": "near k = (0, 0, 0.13)", "distance_to_the_next_valence_band_of_its_spin_eV": 0.0, "distance_to_the_valence_top_of_the_other_spin_eV": 0.07}, "ground_state": {"method": "r²SCAN+U+rVV10", "program": "dft", "energy_above_hull_meV_per_atom": 110, "magnetic_order": "ferromagnetic", "kind_of_order_is_decided_in_this_method": false}, "notes_on_the_results": {"notes": ["Electrons, whose edge lies at the zone-boundary point k = (0, 1, 0): 64 mₑ along b, 140 at 19° from a and 460 at 19° from the normal to the ab plane, with a harmonic mean of 120. Their density-of-states mass, that of one band with both spins which would hold as many carriers as all their valleys do, is 15.4 mₑ. At the edge's own wavevector, the next band of its spin lies 0.70 eV higher. Among the states within 0.1 eV of the edge, that vertical distance falls to about 0.59 eV. The other spin's edge lies about 1.26 eV higher.", "The remaining notes are on the crystal's structure and ground state.", "The crystal's relaxation began in space group P312 with 9 atoms in the primitive cell, and didn't keep that symmetry.", "The magnetic order is undecided, since the lowest states are too close to rank with confidence."], "on_the_method": {"known_error": "We have no test on magnets or on bands as narrow as its electrons' and holes', whose masses depend strongly on the functional and the U, and whose real carriers often hop as small polarons."}}, "run_times": {"this_property": ["r²SCAN+U+rVV10 single point with band energies, 6 runs (9 atoms, 180 k-points, spin-polarised): from 21 s (bands at 1 k-point) to 1.8 min (bands at 320 k-points) on 16 vCPUs (Intel Xeon), summing to 4.9 min.", "BoltzTraP2, band interpolation and Boltzmann transport (9 atoms, 9 bands, 341 irreducible k-points): 6 s on 4 vCPUs (AMD EPYC).", "Together these used 79 vCPU-minutes."]}}